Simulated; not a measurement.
{"formula": "ScPt2Zn2", "space_group": "P2_1/m", "property": "electric field gradients and quadrupole couplings", "method": {"name": "r²SCAN", "program": "dft", "known_error": "These runs use's own PAW data, which differ from the ground state's."}, "notes": ["The gradients are for atoms at rest. Vzz is the tensor's principal value of largest size. A coupling is the size of eQVzz/h, for the isotope's tabulated quadrupole moment Q (Stone, IAEA, INDC(NDS)-0833, 2021). A site's number counts its element's sites in the structure's order.", "Spin–orbit coupling is left out, which can move the gradients at and beside Pt. In our tests it moved some heavy elements' by next to nothing, and Bi's in Bi₂Se₃ by over half."], "caution": "Some of these results are doubtful; see the notes after them.", "values": {"sites": {"Sc": {"Vzz_1e21_V_per_m2": 1.16, "asymmetry": 0.64, "isotope": "45Sc", "quadrupole_coupling_size_MHz": 6.15, "highest_NQR_line_MHz": 1.26}, "Pt1": {"Vzz_1e21_V_per_m2": 13.0, "asymmetry": 0.01, "Vzz_axis": "at 32° to its shortest bond (to Sc)"}, "Pt2": {"Vzz_1e21_V_per_m2": -2.4, "asymmetry": 0.5, "Vzz_axis": "along b"}, "Zn1": {"Vzz_1e21_V_per_m2": 1.91, "asymmetry": 0.63, "isotope": "67Zn", "quadrupole_coupling_size_MHz": 5.64, "highest_NQR_line_MHz": 1.59}, "Zn2": {"Vzz_1e21_V_per_m2": -1.85, "asymmetry": 0.52, "isotope": "67Zn", "quadrupole_coupling_size_MHz": 5.45, "highest_NQR_line_MHz": 1.56}}}, "structure": {"cell": {"a": 4.836, "b": 4.588, "c": 7.358, "beta": 108.43}, "sites": [["Sc", "2e", 0.0742, 0.25, 0.2981], ["Pt", "2e", 0.6674, 0.25, 0.4749], ["Pt", "2e", 0.8543, 0.25, 0.8963], ["Zn", "2e", 0.2953, 0.25, 0.7056], ["Zn", "2e", 0.4477, 0.25, 0.0804]], "relaxed_in": "r²SCAN", "starting_structure": "a calculated one from the Alexandria database"}, "ground_state": {"method": "r²SCAN", "program": "dft", "energy_above_hull_meV_per_atom": 50, "magnetic_order": "none"}, "notes_on_the_results": {"notes": ["At Pt2, a coarser mesh of k-points changes the gradient by 7%.", "By Löwdin's projections in the DFT code, Pt1's d orbitals hold 9.16 electrons, and dxy + dx²−y² − (dxz + dyz)/2 − dz² is +0.01, with z along the axis of Vzz; Pt2's d orbitals hold 9.21 electrons, and dxy + dx²−y² − (dxz + dyz)/2 − dz² is −0.01, with z along the axis of Vzz. These counts move charge from anions to cations, so they compare only between sites with like neighbours, and to about 0.03 electron. A positive imbalance makes Vzz more positive, but uneven p orbitals, which aren't counted, often outweigh it.", "The gradient at Pt1 and Pt2 is what is left of large parts that cancel.", "At Sc, Zn1 and Zn2, a coarser mesh of k-points may change the gradient by up to a quarter, or by 0.04 × 10²¹ V/m² where it is small.", "We haven't compared a gradient at Pt1 and Pt2 with measurement, so the known error doesn't cover it."]}, "run_times": {"this_property": ["r²SCAN single point with electric field gradients (10 atoms, 2,496 k-points): 85 s on 16 vCPUs (Intel Xeon).", "r²SCAN single point with electric field gradients on a coarser k-mesh as a check (10 atoms, 1,200 k-points): 3.3 min on 4 vCPUs (Intel Xeon).", "r²SCAN single point (10 atoms, 576 k-points): 21 s on 16 vCPUs (AMD EPYC).", "Together these used 41 vCPU-minutes."]}}